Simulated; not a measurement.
{"formula": "Ti5Ge3", "space_group": "P6_3/mcm", "property": "relaxed structure and ground state", "method": {"name": "revPBE+D3", "program": "dft", "in_general": "The crystal is relaxed with density functional theory in a plane-wave PAW code, using revPBE+D3, with spin. That is revPBE, a GGA functional, with the D3(BJ) correction for dispersion forces. DFT starts from a learned potential's guess (PET-MAD or PET-OMat) where that lies near the starting structure, and from the starting structure too where the guess goes far. A few collinear magnetic orders are tried wherever a moment survives, and the relaxation keeps the starting symmetry unless such an order lowers it. All this is at 0 K, for perfectly ordered crystals, without zero-point energy, spin–orbit coupling or a Hubbard U."}, "values": {"volume_Å3_per_atom": 15.21, "density_g_per_cm3": 6.24, "formation_energy_eV_per_atom": -0.796, "band_gap_eV": 0.0, "magnetic_order": "none"}, "structure": {"cell": {"a": 7.436, "c": 5.083}, "sites": [["Ti", "4d", "1/3", "2/3", 0], ["Ti", "6g", 0.2463, 0, 0.25], ["Ge", "6g", 0.6087, 0, 0.25]], "relaxed_in": "revPBE+D3", "starting_structure": "a measured one from the Crystallography Open Database", "before_relaxation": {"space_group": "P6_3/mcm", "cell": {"a": 7.537, "c": 5.223}, "sites": [["Ti", "4d", "1/3", "2/3", 0], ["Ti", "6g", 0.23, 0, 0.25], ["Ge", "6g", 0.6, 0, 0.25]]}}, "measured": ["Measured at an unlisted temperature: a = 7.537 Å and c = 5.223 Å (Journal of Metals 3, 772, 1951; COD 1539020). The relaxed volume is 5.3% smaller. In the measured cell, the relaxed fractional coordinates put every atom within 0.13 Å of its measured place."], "notes_on_the_results": {"notes": ["Relaxed Ti₅Ge₃: space group P6_3/mcm, 16 atoms in the primitive cell, 15.21 Å³ per atom, 6.24 g/cm³", "Neighbours: Ti1 has 8 Ti (2 at 2.54 and 6 at 3.13 Å) and 6 Ge at 2.62 Å. Ti2 has 5 Ge (2 at 2.55, 1 at 2.69 and 2 at 2.76 Å) and 10 Ti (8 at 3.13 and 2 at 3.17 Å). Ge has 9 Ti at 2.55 to 2.76 Å and 2 Ge at 3.01 Å.", "Formation energy: −0.796 eV per atom, from ω-Ti (space group P6/mmm; revPBE+D3 puts this form 19 meV per atom lower than hcp Ti) and Ge (space group Fd-3m).", "Magnetism: no moments. No lower state came from starting with parallel spins.", "Band gap (revPBE+D3): none, so it is a metal. The density of states at the Fermi level, averaged over about 0.1 eV, is 0.57 per eV per atom."]}, "run_times": {"this_calculation": ["revPBE+D3 single point, 5 runs (16 atoms): from 11 s (175 k-points, light settings) to 72 s (490 k-points) on 4 vCPUs, summing to 2.0 min.", "revPBE+D3 relaxation (16 atoms, 175 k-points, 6 steps): 26 s on 4 vCPUs (AMD EPYC).", "revPBE+D3 single point with band energies (16 atoms, 216 k-points, bands at 104 k-points): 24 s on 16 vCPUs (AMD EPYC).", "s-dftd3, D3 dispersion energies at several volumes (16 atoms): 2 s on 4 vCPUs (AMD EPYC).", "Together these used 16 vCPU-minutes."]}}